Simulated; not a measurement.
{"formula": "WCr3", "space_group": "Fm-3m", "property": "plasma frequency and Fermi velocity", "method": {"name": "r²SCAN", "program": "The DFT code and BoltzTraP2 26.3.1", "known_error": "In our tests on 28 metals, its plasma frequencies missed the measured ones by 13% in the median and were mostly too high, most of all in the magnets Fe and FeSn, at 1.7 and 2.6 times the measured."}, "notes": ["BoltzTraP2 interpolated the bands from 15180 irreducible k-points. The sums over the Fermi surface are at 300 K, without spin–orbit coupling. The plasma frequency is Drude's, unscreened. All electrons are taken to have one mean free path λ, which isn't calculated. Correlations that make electrons heavier are left out.", "These are the figures of the magnetic order that is given, and can change much with that order.", "The remaining notes are on the crystal's structure and ground state.", "r²SCAN puts the magnetic metals Cr, Fe and Co too low in energy beside many of their compounds, so one that has been made can seem unstable, most of all where that element is among its competing phases.", "The magnetic orders were compared without spin–orbit coupling, which is strong on W, and can change which is lowest.", "r²SCAN can give a metal moments that are too large, or that the real one lacks, and can choose the wrong order.", "r²SCAN's large moments on Cr made several metals' volumes over 5% too large in our tests."], "values": {"plasma_frequency_eV": 3.24, "rms_fermi_velocity_1e5_m_per_s": 5.1, "resistivity_times_mean_free_path_1e-16_ohm_m2": 25.4, "spin_polarisation_of_current_percent": 17}, "structure": {"cell": {"a": 5.981}, "sites": [["W", "4a", 0, 0, 0], ["Cr", "4b", 0.5, 0.5, 0.5], ["Cr", "8c", 0.25, 0.25, 0.25]], "relaxed_in": "r²SCAN", "starting_structure": "a calculated one from the Alexandria database"}, "ground_state": {"method": "r²SCAN", "program": "dft", "energy_above_hull_meV_per_atom": 126, "magnetic_order": "ferrimagnetic"}, "notes_on_the_results": {"notes": ["The mean plasma frequency is 2.48 eV for the majority spin and 2.09 eV for the minority spin, which add in squares. In these sums the two spins have 0.11 and 0.10 states per eV and atom, with root-mean-square velocities of 5.32 and 4.83 × 10⁵ m/s. With one relaxation time, the current's spin polarisation is 17%, in favour of the majority spin."]}, "run_times": {"this_property": ["r²SCAN single point with band energies, 9 runs (4 atoms, 16×16×16 k-mesh, spin-polarised): from 13 s (bands at 56 k-points) to 22 s (bands at 320 k-points) on 4 vCPUs (AMD EPYC), summing to 2.6 min.", "r²SCAN single point with band energies, 20 runs (4 atoms, 16×16×16 k-mesh, spin-polarised): from 8 s to 16 s (both of those: bands at 1,265 k-points) on 16 vCPUs, summing to 3.9 min.", "BoltzTraP2, band interpolation and Boltzmann transport, 5 runs (4 atoms, 7 bands): from 8 s (56 irreducible k-points) to 56 s (2,024 irreducible k-points) on 4 vCPUs (AMD EPYC), summing to 1.7 min.", "BoltzTraP2, band interpolation and Boltzmann transport, 2 runs (4 atoms, 7 bands): 7.6 min (5,456 irreducible k-points) and 44 min (15,180 irreducible k-points) on 32 vCPUs (AMD EPYC).", "Together these used 29 vCPU-hours."]}}